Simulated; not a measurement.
{"property": "binding of a point defect to a dislocation", "host": "AlAs", "host_structure": "zinc-blende", "dislocation": "30° Shockley partial", "burgers_vector": "1/6⟨112⟩, 2.32 Å long", "line": "⟨110⟩", "glide_plane": "{111}", "core": "As core", "form": "glide set, with its core atoms paired along the line", "defect": "P in place of Al", "series": ["Substitutes for Al, and its vacancy, at the 30° Shockley partial (As core) in AlAs, by defect", "P in place of Al at the dislocations of AlAs, by dislocation"], "definition": "The defect's energy in the perfect crystal less that at its best place found at the core, each over the same cell without it, so that a positive value means attraction. The defect is defined by the atoms added and removed, and may take any shape. The main value has the Fermi level at the middle of each method's own gap, and on each side the charge that HSE06 makes stable there, among those found. The cores' own bands keep their filling. The guest has left its site and is bonded to Al, as when it changes places with a neighbour, both at the core and in the perfect crystal. No start had the guest and that neighbour far apart, which may be lower still.", "cell": "A periodic cell of 576 atoms, 16.1 Å long along the line, has two straight dislocations of opposite sign, joined by a ribbon of intrinsic stacking fault. Each lies 19 Å from the nearest other, and the cell was strained to cancel its mean stress, except along the line. The two cores are chemically unlike, and can carry opposite charges, which shifts each one's electrostatic potential. One dislocation takes the defect.", "method": "Plane-wave PAW DFT in our DFT code, at 0 K, with no vibrations or spin–orbit coupling. Every run has a cutoff of 330 eV (the middle of its fade, and below the program's default for many elements), with our DFT code's larger frozen core for As, and Gaussian smearing of 0.01 eV. r²SCAN relaxed the structures, at its own lattice. The values in HSE06 and a dielectric-dependent r²SCAN hybrid (12.1% exact exchange, which is 1/ε∞ in r²SCAN) are single points on those. Each supercell's energy follows our DFT code's search for lower electronic states, magnetic ones included. The reference is a perfect supercell of 576 atoms with the same length along the line. Forces are under 0.02 eV/Å, at the k-point (¼, ¼, ¼). Charged cells have Kumagai and Oba's correction, with r²SCAN's static permittivity (a mean of 10.3), and the two cells are aligned by the potential at the atoms farthest from the cores. A charge counts only where our own test finds its carriers bound to the defect, and not spread through the cell or along a core. A carrier that only a hybrid's own relaxation would trap is missed.", "search": "At the core the learned potential PET-MAD made 67 relaxations, from unlike sites and from random leaps. At each charge of the main search another learned potential relaxed 47 starts. DFT relaxed 68 structures: the lowest of those and some sites picked for their strain or bonding, and at other charges its own lowest and some with a bond opened, and some in which the guest had changed places with a neighbour, on selected bonds only. The perfect crystal was searched likewise, with 18 in DFT, some from such a change of places.", "known_errors": "This kind of calculation missed its small check against measurements. In Si, r²SCAN binds neutral O 44% and neutral B 90% more strongly than measured, and neutral Au 53% more weakly, though measurements average over sites. A weaker check of sites, mostly against images of nitride alloys, passed with 9 of 10: in eight cases in GaN, AlN and diamond (four from one experiment) r²SCAN puts the solute on the observed side of the core, as its size alone would, and in GaN it picks the dislocation that gathers more Al, but not the one that gathers more Mg. Binding energies in other hosts, and the charge levels, are unchecked. In 15 repeats, a cell with 1.8 times the atoms changed r²SCAN's binding by 0.025 eV (3%) on average, and by up to 0.08 eV (20%) for a charged dopant in GaAs. In 5, a longer line changed it by 0.016 eV (1%) on average. In 29 random cases, two searches from different seeds, one twice as wide and neither with exchanges of atoms, gave main values within 0.05 eV in 25. For a vacancy and an interstitial in SiC they differed by 0.6 and 0.7 eV (19 and 66%). In 6 cases the energy at some charge differed by over 0.1 eV, so the other charges and the levels are less sure. On 67 bindings in 14 semiconductors, r²SCAN in VASP differed by 0.024 eV (2%) on average, and at most by 0.18 eV (43%), for Cu in InP. That leaves out five in which VASP ended in another spin state, and those in which it gave no value. In 58 tests of r²SCAN, PBEsol and RPBE on small cells, these settings gave forces within 0.5% of those at 600 eV with the default cores.", "charge": {"at_the_core": 0, "in_the_perfect_crystal": 1}, "binding_energy_eV": {"r²SCAN": 0.9, "HSE06": 0.84, "dielectric-dependent r²SCAN hybrid": 0.88}, "by_charge": {"+2": {"r²SCAN at the core": "4 As at 2.33–2.39 Å, 0.0 μB, but not stable while the clean core is neutral, so the core itself may hold these carriers", "r²SCAN in the perfect crystal": "1 As + 3 Al at 2.39–2.46 Å, 0.0 μB"}, "+1": {"r²SCAN at the core": "3 Al + 1 As at 2.37–2.43 Å, 1.0 μB", "r²SCAN in the perfect crystal": "3 Al + 1 As at 2.41–2.49 Å, 1.0 μB"}, "0": {"r²SCAN at the core": "3 Al + 1 As at 2.35–2.49 Å, 0.0 μB", "r²SCAN in the perfect crystal": "3 Al + 1 As at 2.36–2.58 Å, 0.0 μB", "binding_eV": {"r²SCAN": 0.79, "HSE06": 0.85}}, "−1": {"r²SCAN at the core": "3 Al + 1 As at 2.34–2.46 Å, 1.0 μB", "r²SCAN in the perfect crystal": "3 As at 2.43–2.44 Å, 1.0 μB, and metastable, as freeing carriers to a band gains 0.55 eV"}, "−2": {"r²SCAN at the core": "3 Al + 1 As at 2.32–2.46 Å, 0.0 μB", "r²SCAN in the perfect crystal": "3 As at 2.48–2.51 Å, 0.0 μB, and metastable, as freeing carriers to a band gains 0.85 eV"}, "−3": {"r²SCAN at the core": "3 Al + 1 As at 2.31–2.46 Å, 1.0 μB, but not stable while the clean core is neutral, so the core itself may hold these carriers", "r²SCAN in the perfect crystal": "not calculated"}}, "charge_levels": {"about": "Transitions between the charges that count, in eV above the perfect crystal's valence edge, so with no shallow, hydrogen-like ones. HSE06 has only the charges that r²SCAN makes stable, or nearly so, in or near its gap, at the core or in the crystal. The core's are given only within the window in which the clean core stays neutral, as judged by the clean array's bands and by opening a bond to trap two carriers.", "r²SCAN": {"crystal's_gap": 1.81, "in_the_perfect_crystal": {"+2/+1": 0.33, "+1/0": 0.8}, "window": [0.69, 1.05], "at_the_core": {"0/−2": 0.99}, "binding_eV_with_the_Fermi_level_at_the_window's_ends": [0.69, 0.9]}, "HSE06": {"crystal's_gap": 2.09, "in_the_perfect_crystal": {"+2/+1": 0.63, "+1/0": 1.05}, "window": [0.68, 1.34], "at_the_core": {"0/−2": 1.28}, "binding_eV_with_the_Fermi_level_at_the_window's_ends": [0.47, 0.97]}}, "by_place": {"about": "r²SCAN's binding at each unlike place that it relaxed, with the charge 0 there and in the perfect crystal. It leaves out 1 where the defect didn't hold that charge or the other dislocation changed, which may be lower. In the crystal the guest has changed places with a neighbour, so a place where it has kept its site is omitted, unless that is the best. Where the guest has left its site, x and y are its own, and the volume is that site's.", "columns": ["x from the core's middle (Å)", "y", "the clean site's volume (% over the crystal's)", "nearest atoms", "binding (eV)"], "rows": [[3.2, -0.7, 7.8, "3 Al + 1 As at 2.35–2.49 Å", 0.79], [-3.6, -0.7, 7.2, "3 Al + 1 As at 2.35–2.52 Å", 0.78], [-0.3, -0.9, 7.8, "2 Al + 2 As at 2.34–2.67 Å", 0.73], [-0.2, -0.9, 7.2, "2 Al + 2 As at 2.35–2.62 Å", 0.72], [3.1, -0.7, 7.8, "3 Al + 1 As at 2.39–2.46 Å", 0.7], [1.7, 2.5, 7.8, "3 Al + 1 As at 2.40–2.53 Å", 0.63], [-2.0, 2.5, 7.2, "3 Al + 1 As at 2.43–2.49 Å", 0.62], [1.8, 2.4, 5.1, "3 Al + 1 As at 2.32–2.86 Å", 0.6], [0.4, 5.9, 5.1, "3 Al + 1 As at 2.40–2.49 Å", 0.51], [0.9, -4.1, 0.6, "3 Al + 1 As at 2.37–2.43 Å", 0.21]]}, "structures_in_r²SCAN": {"about": "Of the main states. Atoms are given in Å from the guest, with z along the line, and at the core y normal to {111}. The crystal's nearest neighbours are 2.46 Å apart. A Löwdin charge depends on its basis, and suits only a comparison of the two places.", "clean_core": {"period_ang": 8.03, "in_8.03_ang_of_line": {"rings_of_3_4_5_or_7_atoms": {"5": 3}, "atoms_without_their_four_usual_neighbours": {"As bonded to 3 Al and 1 As": 2}}, "shortest_and_longest_bonds_ang": {"Al–As": [2.41, 2.55], "As–As": [2.53, 2.53]}, "least_and_greatest_bond_angle_deg": [91, 125]}, "at_the_core": {"ang_from_the_core's_middle": 3.3, "side": "the extra half-plane's (compressed)", "clean_site's_Voronoi_volume_percent_over_the_crystal's": 7.8, "clean_site's_neighbours": {"As": 4}, "electron's_potential_energy_at_the_clean_site_over_the_far_atoms'_eV": -0.46, "nearest_atoms": "3 Al + 1 As at 2.35–2.49 Å", "ang_off_its_site": 2.75, "host_atoms_that_moved_over_0.3_bonds": 1, "Lowdin_charge_e": -0.28, "moment_added_to_the_cell_muB": 0.0, "shape": "The guest has left its site and is bonded to Al, as when it changes places with a neighbour. The clean site is the one that it has left.", "atoms": ["P 0.00 0.00 0.00", "Al 2.20 0.81 -0.03", "Al -1.12 0.78 -1.98", "Al 0.00 -2.39 0.26", "As -1.43 0.62 1.94", "As 2.00 3.26 -0.21", "As -1.52 3.15 1.68", "As 1.17 -3.29 -1.71", "As 3.36 -0.02 2.00", "As 3.40 -0.02 -1.99", "As 0.03 -0.08 -3.94", "As -2.32 -3.15 0.58", "As -3.35 -0.20 -2.21", "As -0.10 -0.03 4.02", "As 1.16 -3.29 2.25", "As -1.51 3.20 -2.36"]}, "in_the_perfect_crystal": {"nearest_atoms": "3 Al + 1 As at 2.41–2.49 Å", "ang_off_its_site": 2.55, "host_atoms_that_moved_over_0.3_bonds": 1, "Lowdin_charge_e": -0.22, "moment_added_to_the_cell_muB": 1.0, "guest's_Hirshfeld_moment_muB": 0.16, "charge_correction_eV": 0.07, "shape": "The guest has left its site and is bonded to Al, as when it changes places with a neighbour.", "atoms": ["P 0.00 0.00 0.00", "Al -1.15 0.73 -1.99", "Al -1.15 0.73 1.99", "Al 2.30 0.73 0.00", "As 0.00 -2.49 0.00", "As -1.15 3.18 -2.00", "As -1.15 3.18 2.00", "As 2.31 3.18 0.00", "As -3.47 -0.08 -2.00", "As -3.47 -0.08 2.00", "As 3.47 -0.08 -2.00", "As 3.47 -0.08 2.00", "As 0.00 -0.08 -4.01", "As 0.00 -0.08 4.01", "As -2.38 -3.40 0.00", "As 1.20 -3.40 -2.07", "As 1.20 -3.40 2.07"]}}, "run_times": ["r²SCAN relaxation of the host alone in the dipole's cell, with a search for lower electronic states, in our DFT code (576 atoms): 28 s on one H100.", "a search of a defect's sites and shapes, with the learned potential PET-MAD, 2 runs (576 atoms): 139 to 140 s each on 16 vCPUs (Intel Xeon).", "r²SCAN relaxation of the defect in the dipole's cell, with a search for lower electronic states, in our DFT code, 68 runs (576 atoms): 29 to 176 s each on one H100.", "relaxations with a learned potential, and not DFT, 11 runs (576 atoms): 4 to 11 s each on one shared H100.", "r²SCAN relaxation of the host after the guest has left, in the dipole's cell, with a search for lower electronic states, in our DFT code, 7 runs (576 atoms): 39 to 53 s each on one H100.", "HSE06 single point of the defect in the dipole's cell, with a search for lower electronic states, in our DFT code, 5 runs (576 atoms): 50 to 55 s each on one H100.", "HSE06 single point of the host alone in the dipole's cell, with a search for lower electronic states, in our DFT code (576 atoms): 48 s on one H100.", "r²SCAN relaxation of carriers that the clean core traps, in the dipole's cell, with a search for lower electronic states, in our DFT code, 2 runs (576 atoms): 32 to 42 s each on one H100.", "HSE06 single point of carriers that the clean core traps, in the dipole's cell, with a search for lower electronic states, in our DFT code (576 atoms): 60 s on one H100.", "dielectric-dependent r²SCAN hybrid single point of the defect in the dipole's cell, with a search for lower electronic states, in our DFT code (576 atoms): 69 s on one H100.", "dielectric-dependent r²SCAN hybrid single point of the host alone in the dipole's cell, with a search for lower electronic states, in our DFT code (576 atoms): 67 s on one H100.", "r²SCAN relaxation of the host alone in the perfect supercell, with a search for lower electronic states, in our DFT code (576 atoms): 24 s on one H100.", "r²SCAN relaxation of the defect in the perfect supercell, with a search for lower electronic states, in our DFT code, 18 runs (576 atoms): 27 to 111 s each on one H100.", "HSE06 single point of the defect in the perfect supercell, with a search for lower electronic states, in our DFT code, 3 runs (576 atoms): 47 to 52 s each on one H100.", "HSE06 single point of the host alone in the perfect supercell, with a search for lower electronic states, in our DFT code (576 atoms): 50 s on one H100.", "dielectric-dependent r²SCAN hybrid single point of the defect in the perfect supercell, with a search for lower electronic states, in our DFT code (576 atoms): 72 s on one H100.", "dielectric-dependent r²SCAN hybrid single point of the host alone in the perfect supercell, with a search for lower electronic states, in our DFT code (576 atoms): 72 s on one H100."]}